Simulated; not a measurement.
{"formula": "MoRu3", "space_group": "Pmm2", "property": "phonon spectrum", "method": {"name": "harmonic phonons by finite displacements in r²SCAN", "program": "The DFT code for the forces and phonopy 4.13 for the interpolation, with our own scripts for the force constants and sums", "known_error": "In our tests on crystals that r²SCAN makes metals without moments, the entropy at 298 K was typically 2% from the measured one and at worst 13% too low (13 crystals), the highest optical frequency at Γ, without any longitudinal shift, typically 4% and at worst 14% (14), and the zone's boundary wasn't tested."}, "notes": ["The force constants are from frozen waves at 15 distinct wavevectors, on a superlattice that is at least 10 Å across.", "The electrons are smeared by 0.15 eV, which weakens any anomaly that comes from the Fermi surface.", "The sums over the modes are given whether or not the crystal survives to each temperature, and leave out anharmonicity, thermal expansion and the electrons' part.", "The k-points can move a metal's low modes far: in our tests a denser mesh raised one by half in one metal, and made a large imaginary one real in another.", "An instability that the Fermi surface causes between the calculated wavevectors could be missed, as could a weak one to a uniform strain.", "The Debye temperature is that of a Debye spectrum with the same mean frequency, and can lie far from the usual one, which rests on the sound waves.", "The dispersion's lines are in the reciprocal axes of the conventional cell, and run from Γ up to the wave that doubles the primitive cell. A point with * is interpolated, which is least sure for the lowest branches, and can make a real mode imaginary.", "Wavevectors q are in the reciprocal axes of the conventional cell."], "caution": "The crystal's structure or ground state is in some doubt; see the notes after the results.", "structure": {"cell": {"a": 2.746, "b": 4.328, "c": 4.708}, "sites": [["Mo", "1a", 0, 0, 0], ["Ru", "1b", 0, 0.5, 0.3373], ["Ru", "1c", 0.5, 0, 0.4903], ["Ru", "1d", 0.5, 0.5, 0.8324]], "relaxed_in": "r²SCAN", "starting_structure": "a calculated one from the Alexandria database"}, "values": {"has_imaginary_modes": false, "highest_frequency_cm-1": 267, "optical_frequencies_at_gamma_cm-1": [130, 143, 160, 167, 187, 190, 202, 214, 231], "frequencies_at_zone_boundary_cm-1": {"q = (1/2, 0, 1/2)": [105, 110, 153, 155, 160, 192, 194, 202, 202, 205, 238, 264], "q = (0, 0, 1/2)": [107, 111, 119, 121, 172, 172, 181, 195, 203, 207, 210, 225], "q = (1/2, 1/2, 0)": [109, 135, 151, 160, 185, 200, 209, 210, 216, 230, 240, 253], "q = (1/2, 1/2, 1/2)": [109, 143, 148, 157, 164, 173, 175, 190, 220, 233, 252, 255], "q = (0, 1/2, 0)": [110, 116, 119, 119, 152, 166, 172, 175, 199, 223, 237, 254], "q = (1/2, 0, 0)": [135, 160, 166, 172, 180, 181, 197, 203, 211, 221, 225, 267], "q = (0, 1/2, 1/2)": [144, 154, 157, 162, 163, 165, 170, 173, 226, 239, 245, 251]}, "dispersion_cm-1": {"(ζ, 0, 0)": {"ζ = 0": [0, 0, 0, 130, 143, 160, 167, 187, 190, 202, 214, 231], "ζ = 1/8*": [56, 57, 95, 146, 150, 175, 178, 180, 193, 210, 212, 230], "ζ = 1/4*": [106, 108, 164, 166, 172, 173, 194, 199, 200, 209, 221, 226], "ζ = 3/8*": [143, 146, 162, 165, 183, 192, 197, 198, 212, 221, 225, 244], "ζ = 1/2": [135, 160, 166, 172, 180, 181, 197, 203, 211, 221, 225, 267]}, "(0, ζ, 0)": {"ζ = 0": [0, 0, 0, 130, 143, 160, 167, 187, 190, 202, 214, 231], "ζ = 1/8*": [36, 38, 66, 134, 138, 158, 162, 186, 191, 199, 216, 237], "ζ = 1/4": [68, 69, 129, 133, 144, 151, 152, 182, 192, 201, 224, 247], "ζ = 3/8*": [93, 95, 135, 136, 142, 161, 171, 181, 183, 216, 233, 253], "ζ = 1/2": [110, 116, 119, 119, 152, 166, 172, 175, 199, 223, 237, 254]}, "(0, 0, ζ)": {"ζ = 0": [0, 0, 0, 130, 143, 160, 167, 187, 190, 202, 214, 231], "ζ = 1/8*": [32, 36, 64, 130, 142, 161, 172, 185, 194, 201, 213, 231], "ζ = 1/4*": [62, 69, 120, 130, 138, 166, 180, 186, 199, 203, 210, 230], "ζ = 3/8*": [90, 96, 127, 131, 162, 170, 174, 196, 199, 208, 208, 228], "ζ = 1/2": [107, 111, 119, 121, 172, 172, 181, 195, 203, 207, 210, 225]}}, "density_of_states": {"bin_width_cm-1": 20, "percent_of_modes": [0, 0, 0, 1, 2, 5, 12, 13, 17, 15, 15, 14, 6, 1]}, "mean_frequency_cm-1": 180, "mean_frequency_by_element_cm-1": {"Mo": 180, "Ru": 180}, "debye_temperature_of_the_mean_frequency_K": 346, "widest_gap_cm-1": 0, "zero_point_energy_meV_per_atom": 33.5, "vibrational_free_energy_meV_per_atom": {"50 K": 33, "100 K": 31, "200 K": 16, "298 K": -11, "600 K": -134, "1000 K": -356}, "vibrational_entropy_J_per_K_mol_atoms": {"50 K": 1.5, "100 K": 8.1, "200 K": 21.0, "298 K": 30.0, "600 K": 46.8, "1000 K": 59.5}, "isochoric_heat_capacity_J_per_K_mol_atoms": {"50 K": 4.7, "100 K": 14.7, "200 K": 21.6, "298 K": 23.4, "600 K": 24.5, "1000 K": 24.8}, "isochoric_specific_heat_at_298_K_J_per_g_K": 0.234, "mean_on_site_force_constant_N_per_m": {"Mo": 196, "Ru": 203}, "rms_displacement_along_one_axis_at_298_K_Å": {"Mo": 0.056, "Ru": 0.054}, "rms_displacement_along_one_axis_at_0_K_Å": {"Mo": 0.033, "Ru": 0.031}, "rms_displacement_by_axis_at_298_K_Å": {"Mo": {"a": 0.055, "b": 0.06, "c": 0.054}, "Ru": {"a": 0.054, "b": 0.056, "c": 0.052}}}, "ground_state": {"method": "r²SCAN", "program": "dft", "energy_above_hull_meV_per_atom": 36, "magnetic_order": "none"}, "notes_on_the_results": {"notes": ["The zone's boundary is listed only where a wave doubles the cell. The softest mode there has 98% of its kinetic energy on Ru, and moves the atoms mostly along a. Ru moves furthest.", "The spectrum has no gap wider than 6 cm⁻¹.", "The remaining notes are on the crystal's structure and ground state.", "The crystal lies 36 meV per atom above another structure of this formula, one from the Materials Project in space group P6_3/mmc."]}, "run_times": {"this_property": ["r²SCAN single point (4 atoms, 2,688 k-points): 33 s on 4 vCPUs (Intel Xeon).", "r²SCAN single point, 74 runs: from 17 s (8 atoms, 1,344 k-points) to 8.9 min (16 atoms, 672 k-points) on 16 vCPUs, summing to 2.1 h.", "phonopy, phonon spectrum and thermal properties from given force constants (4 atoms): 1 s on 4 vCPUs (AMD EPYC).", "phonopy, phonon density of states from given force constants (4 atoms): 1 s on 4 vCPUs (AMD EPYC).", "phonopy, phonon dispersion from given force constants (4 atoms): 1 s on 4 vCPUs (AMD EPYC).", "Together these used 34 vCPU-hours."]}}